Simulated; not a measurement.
{"formula": "Sb2S3", "space_group": "Pnma", "property": "a dopant's or impurity's charge states, levels and formation energy", "of": {"defect": "Se on S's site", "site": ["S", "4c", 0.3759, 0.25, 0.561]}, "series": ["Guests on S's site in Sb2S3 (Pnma)", "Se on S's site in different crystals"], "results": {"r²SCAN+rVV10": {"method": {"name": "r²SCAN+rVV10 supercell at one k-point, searched from several starting structures in PBEsol, corrected for its size, and set against HSE06's band edges", "program": "VASP 6.6.1 for the supercells and the alignment of the band edges, and our DFT code for the host's permittivities, gap in HSE06 and competing phases, with our own scripts for the search, the relaxations and the size correction", "known_error": "As it's run here, against 16 measured levels of s and p elements on a site (12 in Si or Ge), this method was 0.09 eV off on average, or 7% of the gap (34% at worst), where guessing mid-gap is 31% off. That passed our mark. It gave no value for 2 more. The tests of the method as it's run here weren't blind: the calculation, and our rules for which values count, were refined after results on those cases had been seen, though nothing was fitted to them. Formation energies were checked only for 8 interstitial 3d metals in Si, and were 0.43 eV (16%) from measured ones on average, and mostly too low.", "formation_energies": "They are VASP's, and aren't shifted to our DFT code's, since no repeat in that code gave one. Only one of the host's elements is set by our DFT code's formation energy of the host. VASP's PAW files here are lighter, and on 247 binary compounds such files' formation energies differed from our DFT code's by 2% on average, but by up to 0.6 eV an ion in oxides."}, "values": {"stable_charges": null, "transition_levels": null, "formation_energy_with_fermi_level_at_valence_band_top_eV": null, "formation_energy_with_fermi_level_in_mid_gap_eV": null}}, "HSE06": {"method": {"name": "HSE06 supercell at one k-point, with the atoms relaxed from where r²SCAN+rVV10 left them after a search in PBEsol, and corrected for its size", "program": "Our DFT code, after the semilocal runs in VASP 6.6.1, with our own scripts for the search, the relaxations and the size correction", "known_error": "As it's run here, against 18 measured levels of s and p elements on a site (13 in Si or Ge), this method was 0.08 eV off on average, or 9% of the gap (36% at worst), and mostly too high, where guessing mid-gap is 32% off. That passed our mark. The tests of the method as it's run here weren't blind: the calculation, and our rules for which values count, were refined after results on those cases had been seen, though nothing was fitted to them."}, "values": {"stable_charges": null, "transition_levels": null}}, "DD-RSH-CAM": {"method": {"name": "DD-RSH-CAM supercell at one k-point, with the atoms relaxed from where r²SCAN+rVV10 left them after a search in PBEsol, and corrected for its size", "program": "Our DFT code, after the semilocal runs in VASP 6.6.1, with our own scripts for the search, the relaxations and the size correction", "known_error": "As it's run here, against 16 measured levels of s and p elements on a site (13 in Si or Ge), this method was 0.10 eV off on average, or 10% of the gap (42% at worst), and mostly too high, where guessing mid-gap is 31% off. That passed our mark. It gave no value for 2 more. The tests of the method as it's run here weren't blind: the calculation, and our rules for which values count, were refined after results on those cases had been seen, though nothing was fitted to them."}, "values": {"stable_charges": null, "transition_levels": null}}}, "explaining_quantities": {"about": "These are for the first supercell, and the charges that came out stable, except those whose energy is only an estimate. Each functional relaxes from the last one's structure, and stops once it's predicted to gain under 8 meV more (16 in r²SCAN, after its first step), so distances may be a few hundredths of an Å off its own minimum, or still the last one's. One k-point can split bonds that should be equal, by as much as 6% for a soft centre in a narrow gap, and so a splitting of that size doesn't show a real distortion. A guest's move off its site may be false too. Orbitals are Kohn–Sham ones at the supercell's one k-point, which misses the band edges, and count from that functional's own valence-band top with no correction for the cell's charge, so they aren't transition levels. The nearest atoms needn't all be bonded.", "host_band_edges_on_r²SCAN+rVV10's_structure_with_the_mean_potentials_aligned": {"r²SCAN+rVV10": {"valence_band_top_eV": 0.0, "conduction_band_bottom_eV": 1.45}, "HSE06": {"valence_band_top_eV": -0.23, "conduction_band_bottom_eV": 1.6}}, "r²SCAN+rVV10": {"moments_and_shares": "within VASP's atomic spheres", "nearest_atoms_of_the_replaced_atom_Å": {"Sb": [2.54, 2.55, 3.16]}, "by_charge": {"+2": {"is_settled": false, "nearest_atoms_Å": {"S": [2.28], "Sb": [2.95, 2.97]}, "guest_off_its_site_Å": 0.48, "largest_move_of_a_host_atom_Å": 0.73, "the_cell's_moment_μB": 0, "highest_filled_orbital": {"eV": -0.16, "percent_on_the_guest": 6}, "lowest_empty_orbital": {"eV": 1.3, "percent_on_the_guest": 15}}, "0": {"is_settled": false, "no_atom_moved_in_this_functional": true, "nearest_atoms_Å": {"Sb": [2.67, 2.68, 3.16]}, "guest_off_its_site_Å": 0.08, "largest_move_of_a_host_atom_Å": 0.07, "the_cell's_moment_μB": 0, "highest_filled_orbital": {"eV": -0.15, "percent_on_the_guest": 5}, "lowest_empty_orbital": {"percent_on_the_guest": 3}}, "-2": {"is_settled": false, "nearest_atoms_Å": {"Sb": [2.68, 2.69, 3.14]}, "guest_off_its_site_Å": 0.08, "largest_move_of_a_host_atom_Å": 0.56, "the_cell's_moment_μB": 0, "highest_filled_orbital": {"eV": 0.67, "percent_on_the_guest": 0}, "lowest_empty_orbital": {"eV": 1.66, "percent_on_the_guest": 3}}}}, "HSE06": {"moments_and_shares": "Hirshfeld's and Voronoi's, in our DFT code", "nearest_atoms_of_the_replaced_atom_Å": {"Sb": [2.53, 2.53]}, "by_charge": {"+2": {"is_settled": false, "nearest_atoms_Å": {"S": [2.24], "Sb": [2.96]}, "guest_off_its_site_Å": 0.51, "largest_move_of_a_host_atom_Å": 0.77, "the_cell's_moment_μB": 0, "highest_filled_orbital": {"eV": -0.19, "percent_on_the_guest": 5}, "lowest_empty_orbital": {"eV": 1.93, "percent_on_the_guest": 11}}, "0": {"is_settled": false, "no_atom_moved_in_this_functional": true, "nearest_atoms_Å": {"Sb": [2.65, 2.66, 3.2]}, "guest_off_its_site_Å": 0.08, "largest_move_of_a_host_atom_Å": 0.07, "the_cell's_moment_μB": 0, "highest_filled_orbital": {"eV": -0.2, "percent_on_the_guest": 4}, "lowest_empty_orbital": {"eV": 2.21, "percent_on_the_guest": 3}}, "-2": {"is_settled": false, "nearest_atoms_Å": {"Sb": [2.66, 2.66, 3.17]}, "guest_off_its_site_Å": 0.08, "largest_move_of_a_host_atom_Å": 0.58, "the_cell's_moment_μB": 0, "highest_filled_orbital": {"eV": 0.71, "percent_on_the_guest": 0}, "lowest_empty_orbital": {"eV": 2.09, "percent_on_the_guest": 4}}, "-3": {"is_settled": false, "nearest_atoms_Å": {"Sb": [2.62, 2.74, 3.03]}, "guest_off_its_site_Å": 0.13, "largest_move_of_a_host_atom_Å": 0.64, "the_cell's_moment_μB": 1, "moment_on_the_guest_μB": 0.04, "highest_filled_orbital": {"eV": 1.63, "percent_on_the_guest": 5}, "lowest_empty_orbital": {"eV": 2.05, "percent_on_the_guest": 5}}}}, "DD-RSH-CAM": {"moments_and_shares": "Hirshfeld's and Voronoi's, in our DFT code", "nearest_atoms_of_the_replaced_atom_Å": {"Sb": [2.53, 2.53]}, "by_charge": {"+2": {"is_settled": false, "nearest_atoms_Å": {"S": [2.24], "Sb": [2.96]}, "guest_off_its_site_Å": 0.51, "largest_move_of_a_host_atom_Å": 0.77, "the_cell's_moment_μB": 0, "highest_filled_orbital": {"eV": -0.2, "percent_on_the_guest": 5}, "lowest_empty_orbital": {"eV": 1.9, "percent_on_the_guest": 11}}, "0": {"is_settled": false, "no_atom_moved_in_this_functional": true, "nearest_atoms_Å": {"Sb": [2.66, 2.66, 3.19]}, "guest_off_its_site_Å": 0.08, "largest_move_of_a_host_atom_Å": 0.07, "the_cell's_moment_μB": 0, "highest_filled_orbital": {"eV": -0.21, "percent_on_the_guest": 4}, "lowest_empty_orbital": {"eV": 2.18, "percent_on_the_guest": 3}}, "-2": {"is_settled": false, "nearest_atoms_Å": {"Sb": [2.67, 2.67, 3.17]}, "guest_off_its_site_Å": 0.08, "largest_move_of_a_host_atom_Å": 0.57, "the_cell's_moment_μB": 0, "highest_filled_orbital": {"eV": 0.7, "percent_on_the_guest": 0}, "lowest_empty_orbital": {"eV": 2.07, "percent_on_the_guest": 4}}, "-3": {"is_settled": false, "nearest_atoms_Å": {"Sb": [2.62, 2.75, 3.03]}, "guest_off_its_site_Å": 0.13, "largest_move_of_a_host_atom_Å": 0.63, "the_cell's_moment_μB": 1, "moment_on_the_guest_μB": 0.04, "highest_filled_orbital": {"eV": 1.55, "percent_on_the_guest": 5}, "lowest_empty_orbital": {"eV": 2.03, "percent_on_the_guest": 4}}}}}, "structure": {"host": {"relaxed_in": "r²SCAN+rVV10", "relaxed_by": "our DFT code", "cell": {"a": 11.467, "b": 3.841, "c": 11.223}, "sites": [["Sb", "4c", 0.029, 0.25, 0.1735], ["Sb", "4c", 0.3524, 0.25, 0.9652], ["S", "4c", 0.0497, 0.25, 0.6223], ["S", "4c", 0.2047, 0.25, 0.3092], ["S", "4c", 0.3759, 0.25, 0.561]], "starting_structure": "a calculated one from the Materials Project"}, "defect_in_r²SCAN+rVV10": {"supercell_vectors_Å": [[0.0, 0.0, -11.223], [0.0, -11.467, 0.0], [-11.522, 0.0, 0.0]], "the_16_nearest_atoms_from_the_guest_by_charge_Å": {"+2, not settled": [["S", 0.02, -1.43, -1.78], ["Sb", -2.02, 1.08, 1.86], ["Sb", 0.04, 1.94, -2.24], ["Sb", 2.06, 1.09, 1.88], ["Sb", 2.01, -2.6, -0.38], ["Sb", -2.01, -2.6, -0.39], ["S", -1.91, 3.05, -1.0], ["S", 1.99, 3.04, -0.99], ["S", -1.84, -0.96, 3.23], ["S", 1.88, -0.96, 3.24], ["S", -3.86, 0.14, 0.45], ["S", 3.88, 0.13, 0.45], ["S", 0.01, -3.71, 1.27], ["S", 0.03, 2.06, 4.03], ["Sb", -3.79, 1.87, -2.15], ["Sb", 3.88, 1.88, -2.14]], "0, not settled": [["Sb", -1.97, 1.18, 1.35], ["Sb", 1.98, 1.18, 1.36], ["Sb", 0.04, 1.85, -2.56], ["Sb", -1.91, -2.57, -1.02], ["Sb", 1.93, -2.57, -1.01], ["S", 0.01, -1.93, -2.77], ["S", -1.92, -0.85, 2.87], ["S", 1.95, -0.85, 2.87], ["S", -1.88, 2.93, -1.3], ["S", 0.02, -3.68, 0.74], ["S", 1.97, 2.94, -1.3], ["S", -3.86, 0.07, 0.06], ["S", 3.86, 0.07, 0.07], ["S", 0.02, 2.07, 3.62], ["Sb", 0.02, -0.19, 4.62], ["Sb", -3.8, 1.84, -2.56]], "-2, not settled": [["Sb", -1.98, 1.21, 1.33], ["Sb", 1.98, 1.18, 1.37], ["Sb", 0.03, 1.81, -2.56], ["Sb", -1.94, -2.6, -1.02], ["Sb", 1.91, -2.68, -1.08], ["S", -0.13, -2.1, -2.76], ["S", -1.92, -0.82, 2.84], ["S", 1.94, -0.87, 2.85], ["S", -1.89, 2.92, -1.3], ["S", 1.96, 2.92, -1.33], ["S", 0.07, -3.74, 0.88], ["S", 3.85, 0.08, 0.06], ["S", -3.88, 0.1, 0.07], ["S", 0.02, 2.07, 3.6], ["Sb", 0.0, -0.18, 4.61], ["Sb", -3.81, 1.81, -2.57]]}}}, "notes": {"on all the methods": ["Charges from +2 to −4 were calculated, in a supercell of 60 atoms whose images lie 11.2 Å apart. There, at one mean-value k-point, away from Γ, VASP relaxed 106 defect structures with PBEsol, and then, with r²SCAN+rVV10, the best at each charge that the defect held. A relaxation stops, often at its first step in the second functional, once it is predicted to gain under 4 meV more in the first or 8 meV in the second (16 after its first step), and that gain is counted. One that runs out of steps may have up to 50 meV left. The size correction (after Kumagai and Oba) uses a static permittivity of 11 to 126 by axis. Each of three sites of S had its own search through the charges. The numbers here are for the site S3, on which the defect costs least in PBEsol at a charge of 0.", "The levels on the other sites are only for information, and are from r²SCAN+rVV10's energies, counted from HSE06's valence-band top. On S2 it costs 0.01 eV less in mid-gap, and has (+2/0) at 0.22 eV; (0/−2) unsettled at 1.62 eV. On S1 it costs 0.04 eV more in mid-gap, and has (+6/0) at 0.42 eV; (0/−2) unsettled at 1.59 eV. So a lower state on another site may have been missed.", "An electron that might trap itself beside it wasn't sought.", "Only the nearest neighbours are listed, so longer bonds may be left out.", "An element's sites are numbered in the order in which the structure lists them.", "Every value leaves out spin–orbit coupling, which in r²SCAN+rVV10 narrows the host's gap by 0.06 eV (4%).", "The host was relaxed with its symmetry kept. On a coarser k-mesh that both codes took, VASP's gap with the supercell's PAW files differs from our DFT code's in HSE06 by −0.042 eV (−2.3%), and in DD-RSH-CAM by −0.082 eV (−4.5%). The conduction-band bottom is set by our DFT code's gap, so depths below it from VASP's cells would change by as much against VASP's own.", "DD-RSH-CAM's share of exact exchange comes from the electronic permittivity in r²SCAN, and wasn't made self-consistent. Fitted to the screening in the random-phase approximation on r²SCAN's bands, its inverse range is 1.24 Å⁻¹.", "The search can miss a lower structure. In the quickest 59 settled defects of a random sample, twelve further random starting structures at each charge that they held lowered the least energy at some Fermi level by over 0.1 eV in 8, in r²SCAN's first supercell, and by up to 1.3 eV (26% of that gap). This record's search had no such random structures.", "These energies are the first supercell's alone, at one k-point. ", "To scale any error here, 0.1 eV is 5.5% of this crystal's gap in HSE06. The tests and other runs of ours that the methods' notes cite mostly used earlier builds of the programs."], "on r²SCAN+rVV10": ["The band edges are HSE06's, by our DFT code, 1.8 eV apart, with the top placed by VASP. Aligned by the mean electrostatic potential, HSE06's valence-band top lies 0.23 eV below r²SCAN+rVV10's, and its conduction-band bottom 0.15 eV above r²SCAN+rVV10's, whose gap is 1.45 eV with the supercell's settings. Unless it is said below, a deep level stays put while those edges move, so its depth changes by that edge's shift.", "The defect's levels aren't settled, since at a charge of −4 a rearrangement reached the far half of the cell. Started from the same rearrangement, the perfect supercell gains nothing that matters in PBEsol, so the rearrangement is the defect's own, and reaches too far for this cell.", "The study goes on without counting those runs of the defect, so none of the numbers below is settled. That leaves no calculated state at a charge of −4, though one there may be stable. It may lie far lower, so any formation energy below may be far too high, and any charge beyond those that were calculated is a guess. As the Fermi level rises through the gap, the defect's charge goes from +2 to 0, then −2. (+2/0) lies 0.26 eV above the valence-band top and 1.56 eV below the conduction-band bottom. It takes more than one electron at once, and there the charge +1 lies at most 0.26 eV higher (which is what a free hole adds to the charge of 0), so the size of any negative U isn't known. (0/−2) isn't settled: at a charge of −1, its hole might trap itself in so polar a crystal, and no distortion that would trap it was calculated. Whatever that state's energy, the charges 0 and −2 cross 1.59 eV above the valence-band top and 0.23 eV below the conduction-band bottom. The charge of 0 may not be stable at all, since the state at a charge of −1 may lie lower.", "At a charge of 0, it has 3 Sb at 2.67 to 3.16 Å, where S had 3 Sb at 2.54 to 3.16 Å. At a charge of +2, it has 1 S at 2.28 Å, where S had 2 Sb at 2.54 Å (of which 2 Sb are now 2.95 to 2.99 Å away), and lies 0.5 Å off the site, and one S atom has moved 0.7 Å towards the defect's site. At a charge of −2, it has 3 Sb at 2.68 to 3.14 Å, where S had 3 Sb at 2.54 to 3.16 Å.", "Formation energy, not settled: 0.03 eV with the Fermi level in mid-gap (−0.50 eV at the valence-band top and −0.44 eV at the conduction-band bottom), under the conditions of growth that favour the defect most, with chemical potentials, counted from the elements at 0 K, of −0.48 eV for Se and −0.53 eV for S, in equilibrium with solid Sb₂Se₃ from the Materials Project. Where the energy is below zero, the defect would form until it had moved the Fermi level.", "At a charge of −4 at least one starting structure didn't settle, or moved atoms too far out for this cell, and is left out. That near the valence-band top, and at so high a charge, (+2/0) may not lie in the gap at all, given the error of the correction for the cell's size.", "These further numbers aren't settled. A state at a charge of −4 isn't counted, since a rearrangement reached the far half of the cell. If it is counted, then by r²SCAN+rVV10's own states, at +2, 0, −2, −3 and −4, (0/−4) lies 0.43 eV below the conduction-band bottom. With a calculated band mass of 0.66 free-electron masses, a hydrogen-like model would bind the hole at a charge of −1 by roughly 0.016 eV.", "The chemical potentials rest on energies at 0 K in r²SCAN+rVV10, by our DFT code, of the elements, the host and any competing phases, each relaxed within its symmetry and searched for lower magnetic states in small cells. Those phases were picked from lists of known and predicted crystals by earlier calculations and learned potentials' estimates, so one may have been missed. Unmeasured cells that seem to be only the host with a little of the guest weren't counted.", "The formation energy depends only on the difference between the two chemical potentials, and other pairs may give the same."], "on HSE06": ["The defect's levels aren't settled, since at a charge of −4 a rearrangement reached the far half of the cell. Started from the same rearrangement, the perfect supercell gains nothing that matters in PBEsol, so the rearrangement is the defect's own, and reaches too far for this cell. The study goes on without counting those runs of the defect, so none of the numbers below is settled. That leaves no calculated state at a charge of −4, though one there may be stable. It may lie far lower, so any formation energy below may be far too high, and any charge beyond those that were calculated is a guess.", "Our DFT code then relaxed the perfect cell and five of the defect's structures in HSE06, on the same lattice but without dispersion forces. The perfect cell's atoms moved by up to 0.03 Å, which gained 0.14 eV, and the defect's structures were given the same moves beforehand. The valence-band top and the gap of 1.84 eV are HSE06's by our DFT code for the crystal's own cell, whose atoms were relaxed likewise, but on a k-mesh and with its symmetry kept. That widened the gap by 0.01 eV.", "At each structure's end our DFT code searched for a lower electronic state, with the net spin free. The atoms were held in that search, so it can miss a state that is lower only once they have moved. For the states that count it found none more than 0.03 eV lower.", "As the Fermi level rises through the gap, the defect's charge goes from +2 to 0, then −2, then −3. (+2/0) lies 0.30 eV above the valence-band top and 1.54 eV below the conduction-band bottom. It takes more than one electron at once, and there the charge +1 lies at most 0.30 eV higher (which is what a free hole adds to the charge of 0), so the size of any negative U isn't known. (0/−2) isn't settled: at a charge of −1, its hole might trap itself in so polar a crystal, and no distortion that would trap it was calculated. Whatever that state's energy, the charges 0 and −2 cross 1.68 eV above the valence-band top and 0.16 eV below the conduction-band bottom.", "Counting from the valence-band top, the study from r²SCAN+rVV10's energies, in HSE06's gap of 1.83 eV on r²SCAN's structure, has (+2/0) at 0.26 eV; (0/−2) unsettled at 1.59 eV.", "At a charge of 0, it has 3 Sb at 2.65 to 3.20 Å, where S had 3 Sb at 2.53 to 3.20 Å. At a charge of +2, it has 1 S at 2.24 Å, where S had 2 Sb at 2.53 Å (of which 2 Sb are now 2.98 to 3.01 Å away), and lies 0.5 Å off the site, and one S atom has moved 0.8 Å towards the defect's site. At a charge of −2, it has 3 Sb at 2.66 to 3.17 Å, where S had 3 Sb at 2.53 to 3.20 Å. At a charge of −3, with one unpaired electron and 41% of the atoms' spin on four Sb, it has 3 Sb at 2.62 to 3.03 Å, where S had 3 Sb at 2.53 to 3.20 Å.", "The defect's own relaxation in HSE06 gained 0.06 eV at +2, 0.00 eV at 0, 0.03 eV at −2 and 0.04 eV at −3. At a charge of −3 a carrier has a wide orbital, which in so small a cell gains up to 0.09 eV too much by exchange with itself, so it may be bound that much less.", "At a charge of −4 at least one starting structure didn't settle, or moved atoms too far out for this cell, and is left out. That near the valence-band top, and at so high a charge, (+2/0) may not lie in the gap at all, given the error of the correction for the cell's size. That near the conduction-band bottom, and at so high a charge, (−2/−3) may not lie in the gap at all, given the error of the correction for the cell's size.", "These further numbers aren't settled. A state at a charge of −4 isn't counted, since a rearrangement reached the far half of the cell before the hybrid's own relaxation. If it is counted, then by HSE06's own states, at +2, 0, −2, −3 and −4, (0/−4) lies 0.40 eV below the conduction-band bottom."], "on DD-RSH-CAM": ["The defect's levels aren't settled, since at a charge of −4 a rearrangement reached the far half of the cell. Started from the same rearrangement, the perfect supercell gains nothing that matters in PBEsol, so the rearrangement is the defect's own, and reaches too far for this cell. The study goes on without counting those runs of the defect, so none of the numbers below is settled. That leaves no calculated state at a charge of −4, though one there may be stable. It may lie far lower, so any formation energy below may be far too high, and any charge beyond those that were calculated is a guess.", "Our DFT code then relaxed the perfect cell and five of the defect's structures in DD-RSH-CAM, on the same lattice but without dispersion forces. The perfect cell's atoms moved by up to 0.03 Å, which gained 0.10 eV, and the defect's structures were given the same moves beforehand. The valence-band top and the gap of 1.81 eV are DD-RSH-CAM's by our DFT code for the crystal's own cell, whose atoms were relaxed likewise, but on a k-mesh and with its symmetry kept. That widened the gap by 0.01 eV. DD-RSH-CAM's share of exact exchange falls from 100% at short range to 9% at long range, which is the inverse of the crystal's electronic permittivity, and is half way between at 0.4 Å.", "At each structure's end our DFT code searched for a lower electronic state, with the net spin free. The atoms were held in that search, so it can miss a state that is lower only once they have moved. For the states that count it found none more than 0.03 eV lower.", "As the Fermi level rises through the gap, the defect's charge goes from +2 to 0, then −2, then −3. (+2/0) lies 0.29 eV above the valence-band top and 1.52 eV below the conduction-band bottom. It takes more than one electron at once, and there the charge +1 lies at most 0.29 eV higher (which is what a free hole adds to the charge of 0), so the size of any negative U isn't known. (0/−2) isn't settled: at a charge of −1, its hole might trap itself in so polar a crystal, and no distortion that would trap it was calculated. Whatever that state's energy, the charges 0 and −2 cross 1.65 eV above the valence-band top and 0.16 eV below the conduction-band bottom.", "Counting from the valence-band top, the study from r²SCAN+rVV10's energies, in HSE06's gap of 1.8 eV, has (+2/0) at 0.26 eV; (0/−2) unsettled at 1.59 eV. That puts (+2/0) 1.56 eV below HSE06's conduction-band bottom.", "At a charge of 0, it has 3 Sb at 2.66 to 3.19 Å, where S had 3 Sb at 2.53 to 3.20 Å. At a charge of +2, it has 1 S at 2.24 Å, where S had 2 Sb at 2.53 Å (of which 2 Sb are now 2.97 to 3.01 Å away), and lies 0.5 Å off the site, and one S atom has moved 0.8 Å towards the defect's site. At a charge of −2, it has 3 Sb at 2.67 to 3.17 Å, where S had 3 Sb at 2.53 to 3.20 Å. At a charge of −3, with one unpaired electron and 44% of the atoms' spin on four Sb and one S, it has 3 Sb at 2.62 to 3.03 Å, where S had 3 Sb at 2.53 to 3.20 Å.", "The defect's own relaxation in DD-RSH-CAM gained 0.05 eV at +2, 0.00 eV at 0, 0.02 eV at −2 and 0.03 eV at −3. At a charge of −3 a carrier has a wide orbital, which in so small a cell gains up to 0.15 eV too much by exchange with itself, so it may be bound that much less.", "At a charge of −4 at least one starting structure didn't settle, or moved atoms too far out for this cell, and is left out. That near the valence-band top, and at so high a charge, (+2/0) may not lie in the gap at all, given the error of the correction for the cell's size. That near the conduction-band bottom, and at so high a charge, (−2/−3) may not lie in the gap at all, given the error of the correction for the cell's size.", "These further numbers aren't settled. A state at a charge of −4 isn't counted, since a rearrangement reached the far half of the cell before the hybrid's own relaxation. If it is counted, then by DD-RSH-CAM's own states, at +2, 0, −2, −3 and −4, (0/−4) lies 0.38 eV below the conduction-band bottom."]}, "run_times": ["HSE06 single point, with a search for lower states, in our DFT code (60 atoms): 132 s on 8 vCPUs (AMD EPYC).", "HSE06 relaxation, with a search for lower states, in our DFT code (60 atoms): 11 s on one H100.", "HSE06 band edges of the host in our DFT code, 2 runs (20 atoms): 21 to 49 s each on 16 vCPUs (AMD EPYC, Intel Xeon).", "HSE06 relaxation of the host's own cell in our DFT code (20 atoms): 162 s on 8 vCPUs (Intel Xeon).", "HSE06 relaxation, with a search for lower states, in our DFT code, 5 runs (60 atoms): 246 to 1,495 s each on 8 vCPUs (AMD EPYC, Intel Xeon).", "DD-RSH-CAM single point, with a search for lower states, in our DFT code (60 atoms): 189 s on 8 vCPUs (AMD EPYC).", "DD-RSH-CAM relaxation, with a search for lower states, in our DFT code, 6 runs (60 atoms): 157 to 942 s each on 8 vCPUs (AMD EPYC, Intel Xeon).", "DD-RSH-CAM band edges of the host in our DFT code, 2 runs (20 atoms): 25 to 55 s each on 16 vCPUs (AMD EPYC, Intel Xeon).", "DD-RSH-CAM relaxation of the host's own cell in our DFT code (20 atoms): 129 s on 8 vCPUs (AMD EPYC)."]}